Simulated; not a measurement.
{"formula": "CaB6", "space_group": "Pm-3m", "property": "the elastic constants, and the bulk, shear and Young's moduli", "method": {"name": "small strains, starting from the crystal as relaxed in revPBE+D3", "program": "our DFT code", "run_in": "revPBE+D3", "as_run": ["Our DFT code strained the relaxed crystal, in revPBE+D3."], "in_general": "The cell is strained slightly along each independent direction, its atoms are relaxed, and the elastic constants are read from the stresses, in the ground state's own method and magnetic order. The moduli are Hill's means for a dense polycrystal at 0 K. They say how a perfect crystal gives at first, and nothing of when it yields or breaks. Our DFT code, VASP or ABINIT gives the forces and stresses, and our own scripts fit the constants to them. Outside our DFT code they also relax the atoms, and they correct VASP's stress for its cutoff."}, "notes": ["Our DFT code strained the relaxed crystal, in revPBE+D3."], "caution": "Some of these results are doubtful; see the notes after them.", "structure": {"cell": {"a": 4.109}, "sites": [["Ca", "1a", 0, 0, 0], ["B", "6f", 0.2009, 0.5, 0.5]], "relaxed_in": "revPBE+D3", "starting_structure": "a measured one from the Crystallography Open Database"}, "values": {"bulk_modulus_in_GPa": 155, "shear_modulus_in_GPa": 88, "Young's_modulus_in_GPa": 223}, "notes_on_the_results": {"notes": ["Elastic constants in GPa (atoms relaxed under strains of about 1%): C₁₁ = 456, C₁₂ = 4.5, C₄₄ = 41.5.", "A polycrystal, by Hill's mean: bulk modulus 155 GPa, shear modulus 88.4 GPa, Young's modulus 223 GPa, Poisson's ratio 0.26. The crystal is so anisotropic that the mean is only a rough guide, since Reuss's and Voigt's bounds put the shear modulus between 61.6 and 115 GPa."]}, "run_times": {"this_calculation": ["Our DFT code, revPBE+D3 relaxation in a fixed cell for the elastic constants, 2 runs (7 atoms, 17×17×17 k-mesh, 5 steps): 9 to 20 s each on 16 vCPUs (AMD EPYC)."]}}